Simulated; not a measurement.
{"formula": "MgGa2O4", "space_group": "P4_122", "property": "surface energy and band edges", "of": {"face": "(1 0 0)", "termination": "half a plane of Ga2O4, with MgGa3O4 at 1.44 Å beneath it as cut"}, "method": {"name": "r²SCAN on a slab, with HSE06 for the band edges that are marked so", "program": "dft", "known_error": "In our tests on ten faces, ionisation energies were on average 0.4 eV off in HSE06 and 0.8 in r²SCAN, and up to 1.1 and 1.7 too low (MgO), and seven faces' affinities 0.3 and 0.4 eV off on average, and up to 0.9 and 1.2; the surface energy is untested."}, "notes": ["The band edges are the crystal's own, and leave out the face's states in the gap.", "The cut leaves half of one plane on each side, and a face that ends in a whole plane can have very different values.", "The cut breaks 16.6 Ga–O (1.89 to 2.01 Å) and 4.1 Mg–O (2.07 Å) bonds per nm², for the two new faces together.", "The slab is bare and stoichiometric. A learned potential (PET-OMat) chose its cut and starting positions, from which r²SCAN relaxed it, with its middle held. A reconstruction may have been missed.", "The remaining notes are on the crystal's structure and ground state.", "The gap in r²SCAN is typically 20 to 30% too narrow, by our tests."], "values": {"surface_energy_J_per_m2": 1.88, "ionisation_energy_eV": 7.83, "electron_affinity_eV": 4.15, "ionisation_energy_hse06_eV": 8.56, "electron_affinity_hse06_eV": 3.8, "gap_at_face_eV": 2.49, "filled_surface_states_above_valence_top_eV": 1.19, "tensile_surface_stress_averaged_over_directions_N_per_m": -1.0, "outer_atoms_move_out_from_slab_middle_A": {"O": -0.01, "Ga": -0.21}}, "structure": {"cell": {"a": 5.849, "c": 8.264}, "sites": [["Mg", "4a", 0, 0.2448, 0], ["Ga", "4b", 0.5, 0.2427, 0], ["Ga", "4c", 0.2533, 0.2533, 0.375], ["O", "8d", 0.0106, 0.2579, 0.751], ["O", "8d", 0.258, 0.4865, 0.9899]], "relaxed_in": "r²SCAN", "starting_structure": "a calculated one from the Open Quantum Materials Database", "slab": {"atoms": 84, "thickness_A": 17.5, "surface_cell": {"a": 5.85, "b": 8.26, "gamma": 90.0}}}, "ground_state": {"method": "r²SCAN", "program": "dft", "energy_above_hull_meV_per_atom": 0, "magnetic_order": "none"}, "notes_on_the_results": {"notes": ["Another cut of this face gives 1.72 J/m²."]}, "run_times": {"this_property": ["The learned potential PET-OMat, first guess at the structure, which DFT may not use (28 atoms): 10 s on 4 vCPUs (AMD EPYC).", "The learned potential PET-OMat, screening and relaxations of candidate slabs, 4 runs: from 2.7 min (at most 128 atoms, 1 face) to 6.6 min (at most 128 atoms, 9 faces) on 16 vCPUs (AMD EPYC), summing to 16 min.", "r²SCAN relaxation in a fixed cell, 10 runs (cell with vacuum): from 22 s (56 atoms, 6 k-points, 4 steps) to 68 s (140 atoms, 4 k-points, 6 steps) on 16 vCPUs (AMD EPYC), summing to 7.9 min.", "r²SCAN single point, 16 runs: from 13 s (56 atoms, 6 k-points, cell with vacuum) to 95 s (168 atoms, 9 k-points, cell with vacuum) on 16 vCPUs (AMD EPYC), summing to 11 min.", "r²SCAN single point, 3 runs: from 17 s (28 atoms, 54 k-points) to 27 s (56 atoms, 3×3×3 k-mesh) on 4 vCPUs (AMD EPYC), summing to 67 s.", "r²SCAN single point with band energies, 5 runs (cell with vacuum): from 67 s (84 atoms, 12 k-points, bands at 22 k-points) to 3.9 min (168 atoms, 9 k-points, bands at 16 k-points) on 16 vCPUs (AMD EPYC), summing to 14 min.", "r²SCAN single point with band energies (28 atoms, 32 k-points, bands at 1 k-point): 15 s on 4 vCPUs (AMD EPYC).", "HSE06 single point, 6 runs: from 22 s (28 atoms, 32 k-points) to 3.8 min (112 atoms, 4 k-points, cell with vacuum) on 16 vCPUs (AMD EPYC), summing to 12 min.", "Together these used 16 vCPU-hours.", "These runs were for 5 cuts of its faces together."]}}